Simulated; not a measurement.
{"formula": "Ag2BeSnTe4", "space_group": "I-42m", "property": "Seebeck coefficient against doping and temperature", "of": {"carriers": "holes"}, "method": {"name": "Boltzmann equation at a constant relaxation time, on HSE06's bands with spin–orbit coupling, as our own script fitted them to its levels and r²SCAN's", "program": "The DFT code and BoltzTraP2 26.3.1", "known_error": "In our tests on five undoped semimetals at 300 K, it had the wrong sign in two, and missed the measured coefficients by 8 to 79 μV/K, while it gave another, Fe₂VAl, a false gap of about 1 eV. In later tests with the DFT code on ScAs and WSi₂, whose bands overlap by over 1 eV, it had the right signs, and missed their small coefficients by up to 7 μV/K. Our only test on a doped crystal whose bands overlap by over 0.1 eV in r²SCAN was Cu₃SbSe₄, which is really a semiconductor, and there it missed measured coefficients by up to 370 μV/K."}, "notes": ["BoltzTraP2 interpolated the bands from 204 k-points that symmetry leaves distinct, and misses further points near the edges by about 2 meV.", "The undoped values hang on the gap, and the coefficient above all on the assumption that electrons and holes have the same relaxation time.", "Each mass is that of one parabolic band with as many holes and the same conductivity or Seebeck coefficient. Those are of the holes alone, and count the undoped crystal's own among them.", "The values without an axis are for grains of all orientations side by side.", "While one sign of carrier conducts, the coefficient depends on how the relaxation time changes with energy, and not on its length. The second set of values has scattering in proportion to the density of states, which in doped crystals missed measurements by more, nearly always falling short, and sometimes had the wrong sign.", "Doping only moves the Fermi level in the static crystal's bands, which is crude at 10²¹ per cm³. Phonon drag and polarons are left out, and whether the crystal can be so doped or so heated isn't calculated.", "The remaining notes are on the crystal's structure and ground state.", "r²SCAN+rVV10 puts Cu's and Ag's filled d levels too high, so such a compound's gap is typically 0.6 to 1.1 eV too narrow, and can close."], "caution": "Some of these results are doubtful; see the notes after them.", "structure": {"cell": {"a": 6.051, "c": 13.025}, "sites": [["Ag", "4d", 0, 0.5, 0.25], ["Be", "2a", 0, 0, 0], ["Sn", "2b", 0, 0, 0.5], ["Te", "8i", 0.226, 0.226, 0.1182]], "relaxed_in": "r²SCAN+rVV10", "starting_structure": "a calculated one, made by putting other elements into a structure from the Materials Project or the Crystallography Open Database and relaxing it with the learned potential PET-OMat"}, "values": {"seebeck_coefficient_microvolt_per_K": null}, "ground_state": {"method": "r²SCAN+rVV10", "program": "dft", "energy_above_hull_meV_per_atom": 59, "magnetic_order": "none"}, "notes_on_the_results": {"notes": ["The fit to HSE06's levels misses by more than our check allows. So the figures are only a guide, and aren't counted as this crystal's values.", "The bands are r²SCAN's, corrected by a fit to HSE06's own levels at 62 k-points. Near the edges the fit misses a point that is left out of it by about 77 meV, on average.", "The bands have a gap of 0.13 eV, against an overlap of 0.19 eV in r²SCAN with spin–orbit coupling. A narrow gap or an overlap can change much with the method, and these results with it. HSE06 was made self-consistent on a thin k-mesh, which can widen a narrow gap by about 0.05 eV.", "Within 0.3 eV of their top, the valence bands have maxima at Γ (one valley, with one spin), at a point near k = (0, 0, 0.14) (2 valleys, with one spin) and at Γ (one valley, 0.22 eV lower). Here k is in the reciprocal axes of the conventional cell. Near the valence band's top the fit misses one of HSE06's own levels by 63 meV, so a valley there may be only the fit's, and the holes' masses and coefficients may be well off. Near the conduction band's bottom the fit misses one of HSE06's own levels by 46 meV. Valleys with a barrier of under 15 meV between them count as one. Where the coupling parts the spins, a valley that is named for a point may lie beside it.", "If the real crystal has a gap, even HSE06 may leave it too narrow or closed, since the structure was relaxed without one, which can move the bonds that set it.", "The undoped crystal's own electrons and holes change the coefficient by 10 μV/K or more up to 10¹⁸ per cm³ at 300 K, up to 10¹⁹ at 600 K and up to 10²⁰ at 900 K, and the second set's often at heavier doping and lower temperature too. Those values, of which some even have their sign reversed, hang on the gap, and on giving electrons and holes the same relaxation time.", "The highest power factor is sought among the dopings of 10¹⁷ to 10²¹ per cm³ that give the coefficient the carriers' own sign, and leave the Fermi level within 0.5 eV of the gap. At 300, 600 and 900 K it is still rising at one of those limits. At 300 and 600 K its coefficient is under 100 μV/K in size, so the carriers' own conduction of heat would leave a poor thermoelectric."]}, "run_times": {"this_property": ["r²SCAN single point, 2 runs (8 atoms): 9 s (36 k-points) and 18 s (392 k-points) on 4 vCPUs (AMD EPYC).", "r²SCAN single point with band energies, 2 runs (8 atoms, 200 k-points): 16 s (bands at 11 k-points) and 27 s (bands at 99 k-points) on 4 vCPUs (AMD EPYC).", "r²SCAN single point with band energies (8 atoms, 200 k-points, bands at 278 k-points): 23 s on 16 vCPUs (AMD EPYC).", "r²SCAN+SOC single point with band energies, 8 runs (8 atoms, 245 k-points): from 20 s (bands at 5 k-points) to 85 s (bands at 125 k-points) on 16 vCPUs (AMD EPYC), summing to 6.3 min.", "Gaussian-process model of a hybrid's correction to the bands, 5 runs: 1 to 4 s each on 4 vCPUs, summing to 13 s.", "HSE06+SOC single point with band energies, 4 runs (8 atoms, 16 k-points, light settings): from 7.8 min to 9.6 min (both of those: bands at 13 k-points) on 16 vCPUs (AMD EPYC), summing to 35 min.", "BoltzTraP2, band interpolation and Boltzmann transport (8 atoms, 8 bands, 204 irreducible k-points): 7 s on 4 vCPUs (Intel Xeon).", "BoltzTraP2, band interpolation and search for valleys (8 atoms, 8 bands, 204 irreducible k-points): 8 s on 4 vCPUs (Intel Xeon).", "Together these used 11 vCPU-hours."]}}